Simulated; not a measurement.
{"property": "binding of a point defect to a dislocation", "host": "ZnTe", "host_structure": "zinc-blende", "dislocation": "30° Shockley partial", "burgers_vector": "1/6⟨112⟩, 2.50 Å long", "line": "⟨110⟩", "glide_plane": "{111}", "core": "Te core", "form": "a bonding that the learned potential proposed", "defect": "interstitial Ag", "series": ["Interstitials at the 30° Shockley partial (Te core) in ZnTe, by defect", "Interstitial Ag at the dislocations of ZnTe, by dislocation"], "definition": "The defect's energy in the perfect crystal less that at its best place found at the core, each over the same cell without it, so that a positive value means attraction. The defect is defined by the atoms added and removed, and may take any shape. The main value has the Fermi level at the middle of each method's own gap, and on each side the charge that HSE06 makes stable there, among those found. The cores' own bands keep their filling.", "cell": "A periodic cell of 576 atoms, 17.3 Å long along the line, has two straight dislocations of opposite sign, joined by a ribbon of intrinsic stacking fault. Each lies 21 Å from the nearest other, and the cell was strained to cancel its mean stress, except along the line. The two cores are chemically unlike, and can carry opposite charges, which shifts each one's electrostatic potential. One dislocation takes the defect.", "method": "Plane-wave PAW DFT in our DFT code, at 0 K, with no vibrations or spin–orbit coupling. Every run has a cutoff of 330 eV (the middle of its fade, and below the program's default for many elements), with our DFT code's larger frozen core for Te, and Gaussian smearing of 0.01 eV. r²SCAN relaxed the structures, at its own lattice. The values in HSE06 and a dielectric-dependent r²SCAN hybrid (12.7% exact exchange, which is 1/ε∞ in r²SCAN) are single points on those. Each supercell's energy follows our DFT code's search for lower electronic states, magnetic ones included. The reference is a perfect supercell of 576 atoms with the same length along the line. Forces are under 0.02 eV/Å, at the k-point (¼, ¼, ¼). Charged cells have Kumagai and Oba's correction, with r²SCAN's static permittivity (a mean of 10.5), and the two cells are aligned by the potential at the atoms farthest from the cores. A charge counts only where our own test finds its carriers bound to the defect, and not spread through the cell or along a core. A carrier that only a hybrid's own relaxation would trap is missed.", "search": "At the core the learned potential PET-MAD made 96 relaxations, from unlike hollows and other places and from random leaps. At each charge of the main search another learned potential relaxed 76 starts. In 136 more in all, the interstitial had changed places with a near atom. DFT relaxed 16 structures: the lowest of those, and at other charges its own lowest. The perfect crystal was searched likewise, with 14 in DFT.", "known_errors": "This kind of calculation missed its small check against measurements. In Si, r²SCAN binds neutral O 44% and neutral B 90% more strongly than measured, and neutral Au 53% more weakly, though measurements average over sites. A weaker check of sites, mostly against images of nitride alloys, passed with 9 of 10: in eight cases in GaN, AlN and diamond (four from one experiment) r²SCAN puts the solute on the observed side of the core, as its size alone would, and in GaN it picks the dislocation that gathers more Al, but not the one that gathers more Mg. Binding energies in other hosts, and the charge levels, are unchecked. In 15 repeats, a cell with 1.8 times the atoms changed r²SCAN's binding by 0.025 eV (3%) on average, and by up to 0.08 eV (20%) for a charged dopant in GaAs. In 5, a longer line changed it by 0.016 eV (1%) on average. In 29 random cases, two searches from different seeds, one twice as wide and neither with exchanges of atoms, gave main values within 0.05 eV in 25. For a vacancy and an interstitial in SiC they differed by 0.6 and 0.7 eV (19 and 66%). In 6 cases the energy at some charge differed by over 0.1 eV, so the other charges and the levels are less sure. On 67 bindings in 14 semiconductors, r²SCAN in VASP differed by 0.024 eV (2%) on average, and at most by 0.18 eV (43%), for Cu in InP. That leaves out five in which VASP ended in another spin state, and those in which it gave no value. In 58 tests of r²SCAN, PBEsol and RPBE on small cells, these settings gave forces within 0.5% of those at 600 eV with the default cores.", "doubts": ["A charged defect's binding here includes the electrostatic potential of a charged line, which depends on the distance to the other core, and in a real crystal on its screening."], "charge": {"at_the_core": 1, "in_the_perfect_crystal": 1}, "binding_energy_eV": {"r²SCAN": 1.21, "HSE06": 1.28, "dielectric-dependent r²SCAN hybrid": 1.28}, "agreement": "All find attraction. They span 0.07 eV, or 6% of their mean size.", "by_charge": {"+3": {"r²SCAN at the core": "2 Te + 2 Zn at 2.68–3.20 Å, 0.0 μB, but not stable while the clean core is neutral, so the core itself may hold these carriers", "r²SCAN in the perfect crystal": "leaves holes in a band"}, "+2": {"r²SCAN at the core": "2 Te + 2 Zn at 2.67–3.15 Å, 1.0 μB, but not stable while the clean core is neutral, so the core itself may hold these carriers", "r²SCAN in the perfect crystal": "not calculated"}, "+1": {"r²SCAN at the core": "2 Te + 1 Zn at 2.62–2.78 Å, 0.0 μB", "r²SCAN in the perfect crystal": "4 Zn + 6 Te at 2.76–3.10 Å, 0.0 μB", "binding_eV": {"r²SCAN": 1.21, "HSE06": 1.28}}, "0": {"r²SCAN at the core": "leaves electrons in a band", "r²SCAN in the perfect crystal": "1 Zn + 4 Te at 2.55–2.84 Å, 1.0 μB, and metastable, as freeing carriers to a band gains 0.05 eV"}, "−1": {"r²SCAN at the core": "not calculated", "r²SCAN in the perfect crystal": "1 Zn + 4 Te at 2.63–2.84 Å, 0.0 μB"}, "−3": {"r²SCAN at the core": "not calculated", "r²SCAN in the perfect crystal": "leaves electrons in a band"}}, "charge_levels": {"about": "Transitions between the charges that count, in eV above the perfect crystal's valence edge, so with no shallow, hydrogen-like ones. HSE06 has only the charges that r²SCAN makes stable, or nearly so, in or near its gap, at the core or in the crystal. The core's are given only within the window in which the clean core stays neutral, as judged by the clean array's bands and by opening or forming a bond to trap two carriers, with like trials of one. Here it's narrowed by a deeper trap, which separate runs found by relaxing a guest's charged form without the guest.", "r²SCAN": {"crystal's_gap": 1.8, "in_the_perfect_crystal": {"+1/−1": 1.64}, "window": [0.48, 1.64], "at_the_core": "none found", "binding_eV_with_the_Fermi_level_at_the_window's_ends": [1.21, 1.21]}, "HSE06": {"crystal's_gap": 2.24, "in_the_perfect_crystal": {"+1/−1": 1.98}, "window": [0.8, 2.08], "at_the_core": "none found", "binding_eV_with_the_Fermi_level_at_the_window's_ends": [1.28, 1.09]}}, "by_place": {"about": "r²SCAN's binding at each unlike place that it relaxed, with the charge +1 there and in the perfect crystal.", "columns": ["x from the core's middle (Å)", "y", "the clean site's volume (% over the crystal's)", "nearest atoms", "binding (eV)"], "rows": [[-2.0, -0.5, 0.6, "2 Te + 1 Zn at 2.62–2.78 Å", 1.21], [-2.3, -0.6, 0.5, "2 Te + 2 Zn at 2.62–3.13 Å", 1.21]]}, "structures_in_r²SCAN": {"about": "Of the main states. Atoms are given in Å from the guest, with z along the line, and at the core y normal to {111}. The crystal's nearest neighbours are 2.65 Å apart. An interstitial's clean site is the six nearest atoms of the clean cell. A Löwdin charge depends on its basis, and suits only a comparison of the two places.", "clean_core": {"period_ang": 8.65, "in_8.65_ang_of_line": {"rings_of_3_4_5_or_7_atoms": {"4": 1}, "atoms_without_their_four_usual_neighbours": {"Te bonded to 3 Zn": 2}}, "shortest_and_longest_bonds_ang": {"Zn–Te": [2.56, 2.75]}, "least_and_greatest_bond_angle_deg": [84, 134]}, "at_the_core": {"ang_from_the_core's_middle": 2.1, "side": "level with its middle", "clean_site's_Voronoi_volume_percent_over_the_crystal's": 0.6, "electron's_potential_energy_at_the_clean_site_over_the_far_atoms'_eV": 0.56, "nearest_atoms": "2 Te + 1 Zn at 2.62–2.78 Å", "host_atoms_that_moved_over_0.3_bonds": 1, "Lowdin_charge_e": 0.35, "moment_added_to_the_cell_muB": 0.0, "charge_correction_eV": 0.06, "atoms": ["Ag 0.00 0.00 0.00", "Te -0.06 -0.10 -2.62", "Te -0.01 -0.03 2.63", "Zn 2.22 0.93 1.38", "Zn -2.40 0.99 -2.04", "Zn -0.05 -2.61 2.03", "Zn -2.40 0.99 2.35", "Te 3.52 0.04 -0.76", "Te -3.61 0.08 0.15", "Zn -0.04 -2.70 -2.41", "Te 1.16 -3.49 -0.19", "Zn 2.37 0.87 -3.07", "Te 1.91 3.54 0.88", "Te -2.00 3.59 -1.62", "Zn 3.63 -2.59 -0.50", "Zn -3.72 -2.58 0.02", "Zn 0.59 4.36 -1.38"]}, "in_the_perfect_crystal": {"nearest_atoms": "4 Zn + 6 Te at 2.76–3.10 Å", "host_atoms_that_moved_over_0.3_bonds": 0, "Lowdin_charge_e": 0.49, "moment_added_to_the_cell_muB": 0.0, "charge_correction_eV": 0.06, "atoms": ["Ag 0.00 0.00 0.00", "Zn 0.00 2.76 0.00", "Zn 1.31 -0.92 -2.25", "Zn -2.60 -0.92 0.00", "Zn 1.30 -0.92 2.25", "Te -2.53 1.79 0.00", "Te 1.27 1.79 -2.19", "Te -1.26 -1.79 -2.19", "Te 1.27 1.79 2.19", "Te -1.26 -1.79 2.19", "Te 2.53 -1.79 0.00"]}}, "run_times": ["r²SCAN relaxation of the host alone in the dipole's cell, with a search for lower electronic states, in our DFT code (576 atoms): 57 s on one H100.", "a search of a defect's sites and shapes, with the learned potential PET-MAD, 2 runs (576 atoms): 383 to 549 s each on 16 vCPUs (AMD EPYC 9755).", "r²SCAN relaxation of the defect in the dipole's cell, with a search for lower electronic states, in our DFT code, 16 runs (577 atoms): 72 to 168 s each on one H100.", "relaxations with a learned potential, and not DFT, 15 runs (577 atoms): 9 to 27 s each on one shared H100.", "r²SCAN relaxation of the host after the guest has left, in the dipole's cell, with a search for lower electronic states, in our DFT code, 6 runs (576 atoms): 59 to 90 s each on one H100.", "HSE06 single point of the defect in the dipole's cell, with a search for lower electronic states, in our DFT code, 3 runs (577 atoms): 136 to 153 s each on one H100.", "HSE06 single point of the host alone in the dipole's cell, with a search for lower electronic states, in our DFT code (576 atoms): 124 s on one H100.", "r²SCAN relaxation of carriers that the clean core traps, in the dipole's cell, with a search for lower electronic states, in our DFT code, 7 runs (576 atoms): 152 to 400 s each on one H100.", "HSE06 single point of carriers that the clean core traps, in the dipole's cell, with a search for lower electronic states, in our DFT code, 2 runs (576 atoms): 153 to 161 s each on one H100.", "dielectric-dependent r²SCAN hybrid single point of the defect in the dipole's cell, with a search for lower electronic states, in our DFT code (577 atoms): 206 s on one H100.", "dielectric-dependent r²SCAN hybrid single point of the host alone in the dipole's cell, with a search for lower electronic states, in our DFT code (576 atoms): 190 s on one H100.", "r²SCAN relaxation of the host alone in the perfect supercell, with a search for lower electronic states, in our DFT code (576 atoms): 49 s on one H100.", "r²SCAN relaxation of the defect in the perfect supercell, with a search for lower electronic states, in our DFT code, 14 runs (577 atoms): 65 to 122 s each on one H100.", "HSE06 single point of the defect in the perfect supercell, with a search for lower electronic states, in our DFT code, 2 runs (577 atoms): 143 to 167 s each on one H100.", "HSE06 single point of the host alone in the perfect supercell, with a search for lower electronic states, in our DFT code (576 atoms): 127 s on one H100.", "dielectric-dependent r²SCAN hybrid single point of the defect in the perfect supercell, with a search for lower electronic states, in our DFT code (577 atoms): 191 s on one H100.", "dielectric-dependent r²SCAN hybrid single point of the host alone in the perfect supercell, with a search for lower electronic states, in our DFT code (576 atoms): 191 s on one H100."]}